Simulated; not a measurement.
{"kind": "the pinning of a ferroelectric domain wall by a point defect", "material": "GaN", "phase": "wurtzite (P6₃mc), whose non-polar parent has flat hexagonal layers. That phase is assumed, and needn't be the stable one, nor switch in practice", "condition": "on its own relaxed lattice", "wall": "180° wall on (10-10), the zigzag inversion boundary IDB*", "defect": "Sc in place of Ga paired with a vacancy of N, with a charge of +1", "site": "at (0.333, 0.667, 0) and (−0.333, 0.333, 0) of the non-polar parent's cell", "method": "Plane-wave PAW DFT at 0 K, with no applied field and no zero-point energy, in our DFT code, whose builds are named with the runs below. The main method is r²SCAN+rVV10, on whose forces the structures were relaxed. The periodic cell has 216 sites and two walls, and is 25 Å long. Its vectors are held at the clean cell's, midway through a step. The defect repeats every 9.5 Å along the wall, one to 99 Å², and every energy is for that area. A uniform background balances its charge, with no correction. Its images make a charged sheet, whose field can attract a wall that is more polarisable than a domain. One wall was put at 4 places, 2.8 Å apart. At each, the defect began on its own site, wherever the switching had carried that, and its diffusion wasn't searched. Deep in a domain the defect lies 8.3 Å or more from either wall. Each time DFT relaxed it, the learned potential PET-MAD then relaxed 11 shaken copies, and DFT tried the lowest other forms that it found, and those from the wall's other places, if any. A wall's stated distance leaves out any slide or lean of under a fifth of a step. At its lowest place, the host's moves and any empty site count from a clean cell whose wall lies only about there, which can shift them by 0.1 Å or more. A climbing elastic band joins each place to the next. It began on the clean wall's path, and on another too where PET-MAD found a lower one from other orders of the moving rows. The wall was held flat, so that all the rows of atoms in one plane reverse together, and PET-MAD proposed the band's steps. A wall that moves row by row meets lower barriers. The values in r²SCAN, PBEsol, LDA and HSE06 are single points on the main method's structures, stretched to each one's own lattice, which tend to agree better than separate relaxations would. Our DFT code's energies are on a shifted 2×2×1 k-mesh, at a cutoff of 540 eV (510 in HSE06). Its search for lower electronic states was on for each of those points. They began as closed shells, and all of the main method's were also tested with spin.", "numerical_checks": "For 55 cases in AlN, GaN and ZnO, a cell of 1.5 or 2 times the area, with longer columns, changed 54 bindings by 0.012 eV on average (7% of their mean size, and 0.15 eV at most, though some under 0.04 eV rose by half or more), and one by 0.22 eV, or 46% (GaN's N vacancy with a charge of +3, which took another form in the wider cell). But the barrier through the defect, less the clean wall's, fell in 46 of the 47 that have one, on average by about 100% of its mean size, and in nine enough to change its sign. For three defects in PbTiO₃, at 2.25 times the area, those two changes were 27% and 87%. For six at HfO₂'s Pbca wall, at twice the area, they were 7% and 104%, and for a charged vacancy the second changed sign. At another of HfO₂'s (010) walls three bindings fell by 8 to 38%, most for a charged vacancy that had held the wall partway through a step. So barriers, and such bindings, hold only for the cell that is named. Other walls of fluorites, and the niobates, hadn't been compared so. In 16 cases VASP's bindings on the same structures differed by 4% on average. Three times as many shaken copies changed none of 15 defects in AlN, HfO₂ and PbTiO₃ by over 1 meV, but shakes can miss a lower form altogether. Only fluorites can have had such starts, and the method says if they did. ", "series": ["The 180° wall on (10-10), the zigzag inversion boundary IDB*, in GaN, on its own relaxed lattice, with a defect at (0.333, 0.667, 0) and (−0.333, 0.333, 0) of the non-polar parent's cell, in a supercell of 216 sites, changing the defect"], "lab_check": "No measured barrier or binding energy was found, nor any directly measured wall energy, so those are unchecked. The main method met five of six marks on walls' structure and gap, which were set beforehand. At GaN's (10-10) wall one domain's Ga layers lie 7.5 pm along c from the other's N layers, against a measured 8 ± 1 (7% less), and the wall expands by 4.7 pm, against 0 ± 4, which is the miss (1.7% of the planes' spacing; Labat et al., doi:10.1021/acsnano.5b03857). That plane is lower than (11-20), as is seen. The gap there is unchanged within 0.4%, where luminescence suggests a fall of 0.55% (arXiv:1607.04036). That met its mark only barely, so small changes of a gap shouldn't be trusted. In GaN with 31% Sc, the steps between facing columns are 2% larger for the metals, and 15% smaller for N, than those imaged in a film that its authors modelled at that share (arXiv:2312.08645).", "frame": "The wall lies in the xy plane, with the domain A above it and B below, and a step moves it upwards, so that B grows. From the non-polar parent, A's cations are shifted against its anions towards +x, and B's towards −x, and at a 90° wall both towards +z as well. A row is a line of atoms along x.", "meanings": "The binding energy is how far the lowest of the wall's places lies below the defect deep in the domain that it prefers. It's about zero or negative for a defect that repels the wall. The highest climb is the largest rise from any place to a later one as the wall passes, where steps beyond those calculated are taken to have the clean barrier.", "binding_energy_eV": {"r²SCAN+rVV10": 0.413, "r²SCAN": 0.395, "PBEsol": 0.382, "LDA": 0.41, "HSE06": 0.393}, "energy_deep_in_B_less_that_deep_in_A_eV": {"r²SCAN+rVV10": 0.0, "r²SCAN": 0.0, "PBEsol": 0.0, "LDA": 0.0, "HSE06": 0.0}, "clean_wall's_barrier_eV": {"r²SCAN+rVV10": 3.439, "r²SCAN": 3.418, "PBEsol": 3.305, "LDA": 3.459, "HSE06": 3.425}, "highest_climb_to_pass_the_defect_upwards_and_downwards_eV": {"r²SCAN+rVV10": [3.867, 3.852], "r²SCAN": [3.829, 3.813], "PBEsol": [3.698, 3.687], "LDA": [3.88, 3.868], "HSE06": [3.837, 3.818]}, "agreement": "The methods agree on the sign of the defect's binding energy to the wall, and span 8% of the largest value. The methods agree on the sign of the highest climb to pass the defect, in the harder direction, less the clean wall's barrier, and span 8% of the largest value.", "as_the_wall_passes": {"states": ["defect deep in A", "wall 2.8 Å below the pair's middle", "top of band 1", "wall 0.0 Å above the pair's middle", "top of band 2", "wall 2.8 Å above the pair's middle", "top of band 3", "wall 5.5 Å above the pair's middle", "defect deep in B"], "energies_eV": {"r²SCAN+rVV10": [0.0, -0.064, 2.814, -0.413, 2.994, -0.02, 3.454, 0.0, 0.0], "r²SCAN": [0.0, -0.054, 2.817, -0.395, 2.993, -0.019, 3.434, 0.0, 0.0], "PBEsol": [0.0, -0.061, 2.699, -0.382, 2.844, -0.029, 3.317, 0.001, 0.0], "LDA": [0.0, -0.071, 2.819, -0.41, 2.961, -0.026, 3.47, 0.001, 0.0], "HSE06": [0.0, -0.024, 2.868, -0.393, 3.02, -0.02, 3.444, 0.0, 0.0]}}, "in_r²SCAN+rVV10": {"clean_wall_energy_mJ_per_m2": 343, "single_domain": {"lattice_Å": {"a": 3.177, "c": 5.174}, "change_of_polarisation_as_the_wall_passes_by_Berry_phases_µC_per_cm2": 268.4}, "deep_in_A": {"Sc in place of Ga": {"distances_to_the_nearest_counter_ions_Å": [2.02, 2.03, 2.06, 3.06, 3.65], "Bader_charge": 1.83}, "a vacancy of N": {"distances_of_the_nearest_counter_ions_from_the_empty_site_Å": [1.84, 1.95, 1.96, 1.97, 3.26]}, "from_the_first_part_to_the_second_Å": [-0.56, 0.0, -1.75], "furthest_move_of_a_host_atom": "N, by 0.10 Å"}, "deep_in_B": {"Sc in place of Ga": {"distances_to_the_nearest_counter_ions_Å": [2.03, 2.03, 2.06, 3.06, 3.65], "Bader_charge": 1.83}, "a vacancy of N": {"distances_of_the_nearest_counter_ions_from_the_empty_site_Å": [1.84, 1.95, 1.96, 1.97, 3.26]}, "from_the_first_part_to_the_second_Å": [0.56, 0.0, -1.75], "furthest_move_of_a_host_atom": "N, by 0.10 Å"}, "at_the_lowest_of_the_wall's_places": {"Sc in place of Ga": {"distances_to_the_nearest_counter_ions_Å": [2.01, 2.01, 2.11, 2.87, 3.63], "Bader_charge": 1.83}, "a vacancy of N": {"distances_of_the_nearest_counter_ions_from_the_empty_site_Å": [1.82, 1.88, 1.88, 2.11, 3.21]}, "from_the_first_part_to_the_second_Å": [0.17, 0.0, -1.81], "furthest_move_of_a_host_atom": "Ga, by 0.13 Å"}}, "from_the_last_filled_level_to_the_first_empty_one_on_the_k-mesh_deep_in_A_deep_in_B_and_at_the_lowest_place_eV": {"about": "The charged sheet bends the bands across this cell, which can narrow these by 1 eV or more, and in a squat cell its images can widen them. So they're neither the crystal's gap nor a lone defect's level.", "r²SCAN+rVV10": [2.37, 2.37, 2.48], "HSE06": [3.15, 3.15, 3.26], "with_the_walls_and_no_defect": {"r²SCAN+rVV10": 3.28, "HSE06": 4.11}}, "structure_in_r²SCAN+rVV10": {"about": "The atoms within 3.9 Å of the first-named part of the defect at the lowest of the wall's places, in Å from it.", "atoms": ["Sc 0.000 0.000 0.000", "N -0.422 -1.654 1.069", "N -0.422 1.654 1.069", "N 2.107 0.000 0.054", "N -2.871 0.000 0.103", "Ga 2.283 0.000 -1.836", "Ga -2.362 -1.628 1.043", "Ga -2.362 1.628 1.043", "Ga -0.427 -1.529 -2.730", "Ga -0.427 1.529 -2.730", "Ga 0.238 -3.193 0.146", "Ga 0.238 3.193 0.146", "Ga 0.249 -1.597 2.888", "Ga 0.249 1.597 2.888", "Ga 2.812 -1.582 0.990", "Ga 2.812 1.582 0.990", "Ga -3.040 0.000 -1.844", "N 0.171 3.137 -1.814", "N 0.171 -3.137 -1.814", "N -0.399 0.000 3.771", "N 2.213 -3.180 0.115", "N 2.213 3.180 0.115"]}, "run_times": ["r²SCAN+rVV10 relaxation of the unit cell in our DFT code, with starts or steps proposed by the learned potential PET-MAD, and its Berry phases (4 atoms): 25 s on 8 vCPUs (AMD EPYC).", "r²SCAN+rVV10 relaxations and elastic bands of a clean wall in our DFT code, with starts or steps proposed by the learned potential PET-MAD (36 atoms): 317 s on 8 vCPUs (AMD EPYC).", "r²SCAN+rVV10 single points in our DFT code, with a search for lower electronic states (36 atoms): 57 s on 8 vCPUs (AMD EPYC).", "r²SCAN+rVV10 relaxations and elastic bands of the clean wall in the defect's cell, in our DFT code, with starts or steps proposed by the learned potential PET-MAD (216 atoms): 1,372 s on 32 vCPUs (AMD EPYC).", "r²SCAN+rVV10 relaxations of the defect with the wall at one place, in our DFT code, with starts or steps proposed by the learned potential PET-MAD, 6 runs (215 atoms): 133 to 183 s each on 16 vCPUs (AMD EPYC).", "r²SCAN+rVV10 relaxations in our DFT code, where the defect's forms at the wall's places differed, from each other's: 5 s on 16 vCPUs (AMD EPYC).", "r²SCAN+rVV10 elastic bands of one step of the wall, in our DFT code, with starts or steps proposed by the learned potential PET-MAD, 3 runs (215 atoms): 943 to 1,758 s each on 16 vCPUs (AMD EPYC).", "r²SCAN+rVV10 elastic band in our DFT code, repeated with more images, with starts or steps proposed by the learned potential PET-MAD (215 atoms): 1,941 s on 16 vCPUs (AMD EPYC).", "r²SCAN+rVV10 single points in our DFT code, with a search for lower electronic states, 2 runs (215 to 216 atoms): 288 to 13,987 s each on 16 vCPUs (AMD EPYC, Intel Xeon).", "r²SCAN relaxation of the unit cell in our DFT code, with starts or steps proposed by the learned potential PET-MAD, and its Berry phases (4 atoms): 25 s on 8 vCPUs (AMD EPYC).", "r²SCAN single points in our DFT code, with a search for lower electronic states, 2 runs (215 to 216 atoms): 179 to 1,266 s each on 16 vCPUs (AMD EPYC).", "PBEsol relaxation of the unit cell in our DFT code, with starts or steps proposed by the learned potential PET-MAD, and its Berry phases (4 atoms): 22 s on 8 vCPUs (AMD EPYC).", "PBEsol single points in our DFT code, with a search for lower electronic states, 2 runs (215 to 216 atoms): 154 to 328 s each on 16 vCPUs (AMD EPYC).", "LDA relaxation of the unit cell in our DFT code, with starts or steps proposed by the learned potential PET-MAD, and its Berry phases (4 atoms): 28 s on 8 vCPUs (AMD EPYC).", "LDA single points in our DFT code, with a search for lower electronic states, 2 runs (215 to 216 atoms): 149 to 488 s each on 16 vCPUs (AMD EPYC, Intel Xeon).", "HSE06 relaxation of the unit cell in our DFT code, with starts or steps proposed by the learned potential PET-MAD (4 atoms): 28 s on 8 vCPUs (AMD EPYC).", "HSE06 single points in our DFT code, with a search for lower electronic states (216 atoms): 109 s on one H200.", "HSE06 single points in our DFT code, with a search for lower electronic states (215 atoms): 214 s on one H100."]}